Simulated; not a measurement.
{"formula": "Cs3Ag2AcF9", "space_group": "P-3m1", "property": "electric field gradients and quadrupole couplings", "method": {"name": "r²SCAN", "program": "dft", "known_error": "In our tests on 74 crystals, none a known magnet or with a U, 83 quadrupole couplings lay typically 10% from the measured ones, but small ones can be far off, and in four salts with nearly degenerate d orbitals Fe's Mössbauer splittings were mostly 1.6 to 3 times too large."}, "notes": ["The gradients are for atoms at rest. Vzz is the tensor's principal value of largest size. A coupling is the size of eQVzz/h, for the isotope's tabulated quadrupole moment Q (Stone, IAEA, INDC(NDS)-0833, 2021). A site's number counts its element's sites in the structure's order.", "We haven't compared a gradient at Ac with measurement, so the known error doesn't cover it.", "The gradients are those of the magnetic state, whose order, uneven filling of the orbitals or slight distortion can give a site a gradient or an asymmetry that the structure's symmetry forbids. Where it makes a site's atoms differ, the largest is given. An NQR line leaves out the hyperfine field of that order, which would split it.", "The values leave out spin–orbit coupling.", "The remaining notes are on the crystal's structure and ground state.", "Without a U, r²SCAN can turn an insulating oxide or halide with moments into a metal.", "r²SCAN can give a metal moments that are too large, or that the real one lacks, and can choose the wrong order."], "caution": "Some of these results are doubtful; see the notes after them.", "structure": {"cell": {"a": 6.501, "c": 8.369}, "sites": [["Cs", "1a", 0, 0, 0], ["Cs", "2d", "1/3", "2/3", 0.2824], ["Ag", "2d", "1/3", "2/3", 0.8458], ["Ac", "1b", 0, 0, 0.5], ["F", "3e", 0.5, 0, 0], ["F", "6i", 0.1675, 0.8325, 0.6758]], "relaxed_in": "r²SCAN", "starting_structure": "a calculated one from the Alexandria database"}, "values": {"sites": {"Cs1": {"Vzz_1e21_V_per_m2": 4.91, "asymmetry": 0.0, "Vzz_axis": "along c", "isotope": "133Cs", "quadrupole_coupling_size_MHz": 0.407, "highest_NQR_line_MHz": 0.087}, "Cs2": {"Vzz_1e21_V_per_m2": 0.15, "asymmetry": 0.0, "Vzz_axis": "along c", "isotope": "133Cs", "quadrupole_coupling_size_MHz": 0.012, "highest_NQR_line_MHz": 0.003}, "Ag": {"Vzz_1e21_V_per_m2": -0.59, "asymmetry": 0.0}, "Ac": {"Vzz_1e21_V_per_m2": -22.4, "asymmetry": 0.0}, "F1": {"Vzz_1e21_V_per_m2": 11.4, "asymmetry": 0.01}, "F2": {"Vzz_1e21_V_per_m2": 2.9, "asymmetry": 0.07}}}, "ground_state": {"method": "r²SCAN", "program": "dft", "energy_above_hull_meV_per_atom": 72, "magnetic_order": "ferromagnetic", "kind_of_order_is_decided_in_this_method": false}, "notes_on_the_results": {"notes": ["At Ag, Ac, F1 and F2, a coarser mesh of k-points may change the gradient by up to a quarter, or by 0.04 × 10²¹ V/m² where it is small.", "The remaining notes are on the crystal's structure and ground state.", "The magnetic order is undecided, since the lowest states are too close to rank with confidence.", "The Ag ions lie on a symmetry axis and, by a rough count from the net moment, may have their d level partly filled. Uniform strains that split it led to no clearly lower state, but no run started from a Jahn–Teller distortion that alternates from ion to ion. So r²SCAN could have missed a gap that needs such a distortion, or an order of the orbitals or charges.", "The ground state's Fermi level lies about 0.2 eV below a gap of about 3.2 eV, with 1 hole between them for every 15 atoms."]}, "run_times": {"this_property": ["r²SCAN single point with electric field gradients, 2 runs (15 atoms, spin-polarised): 32 s (288 k-points) and 39 s (800 k-points) on 16 vCPUs."]}}